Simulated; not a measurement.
{"formula": "ScZnAl", "space_group": "Immm", "property": "electric field gradients and quadrupole couplings", "method": {"name": "r²SCAN", "program": "dft", "known_error": "In our tests on 74 crystals, none a known magnet or with a U, 83 quadrupole couplings lay typically 10% from the measured ones, but small ones can be far off, and in four salts with nearly degenerate d orbitals Fe's Mössbauer splittings were mostly 1.6 to 3 times too large."}, "notes": ["The gradients are for atoms at rest. Vzz is the tensor's principal value of largest size. A coupling is the size of eQVzz/h, for the isotope's tabulated quadrupole moment Q (Stone, IAEA, INDC(NDS)-0833, 2021).", "The gradients are those of the magnetic state, whose order, uneven filling of the orbitals or slight distortion can give a site a gradient or an asymmetry that the structure's symmetry forbids. Where it makes a site's atoms differ, the largest is given. An NQR line leaves out the hyperfine field of that order, which would split it."], "caution": "Some of these results are doubtful; see the notes after them.", "structure": {"cell": {"a": 4.354, "b": 6.43, "c": 7.596}, "sites": [["Sc", "4g", 0, 0.2516, 0], ["Zn", "4i", 0, 0, 0.3359], ["Al", "4j", 0.5, 0, 0.1697]], "relaxed_in": "r²SCAN", "starting_structure": "a calculated one, made by putting other elements into a structure from the Materials Project or the Crystallography Open Database and relaxing it with the learned potential PET-OMat"}, "values": {"sites": {"Sc": {"Vzz_1e21_V_per_m2": -3.09, "asymmetry": 0.07, "isotope": "45Sc", "quadrupole_coupling_size_MHz": 16.4, "highest_NQR_line_MHz": 3.52}, "Zn": {"Vzz_1e21_V_per_m2": 4.67, "asymmetry": 0.0, "isotope": "67Zn", "quadrupole_coupling_size_MHz": 13.8, "highest_NQR_line_MHz": 4.13}, "Al": {"Vzz_1e21_V_per_m2": 2.57, "asymmetry": 0.02, "Vzz_axis": "along b", "isotope": "27Al", "quadrupole_coupling_size_MHz": 9.11, "highest_NQR_line_MHz": 2.73}}}, "ground_state": {"method": "r²SCAN", "program": "dft", "energy_above_hull_meV_per_atom": 22, "magnetic_order": "ferromagnetic", "kind_of_order_is_decided_in_this_method": false}, "notes_on_the_results": {"notes": ["By Löwdin's projections, Al's p orbital along the axis of Vzz holds 0.96 electrons, and the two across it 1.01 each on average. These counts move charge from anions to cations, so they compare only between sites with like neighbours, and to about 0.03 electron. In our tests an imbalance of under 0.2 electron followed the gradient poorly.", "At Sc and Zn, a coarser mesh of k-points may change the gradient by up to a quarter, or by 0.04 × 10²¹ V/m² where it is small.", "The remaining notes are on the crystal's structure and ground state.", "The crystal lies 22 meV per atom above another structure of this formula, one from our own calculations in space group P6_3mc.", "The magnetic order is undecided, since the lowest states are too close to rank with confidence. DFT often gives a metal weak moments that the real one lacks, so this one's may not be real."]}, "run_times": {"this_property": ["r²SCAN single point with electric field gradients, 2 runs (6 atoms, spin-polarised): 35 s (2,048 k-points) and 2.7 min (4,608 k-points) on 16 vCPUs (Intel Xeon).", "r²SCAN single point (6 atoms, 864 k-points, spin-polarised): 78 s on 4 vCPUs (Intel Xeon).", "Together these used 57 vCPU-minutes."]}}